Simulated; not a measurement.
{"formula": "PrAlH6", "space_group": "R-3m", "property": "Seebeck coefficient against doping and temperature", "of": {"carriers": "holes"}, "method": {"name": "Boltzmann equation at a constant relaxation time, on HSE06's bands without spin–orbit coupling, as our own script fitted them to its levels and r²SCAN's", "program": "Our DFT code and BoltzTraP2 26.3.1", "known_error": "In our only tests with gaps over 1 eV in r²SCAN, on three oxides and TiCoSb, whose gaps reach 2.2 eV, it fell short of all 14 measured coefficients, typically by a third. Those tests were with spin–orbit coupling."}, "notes": ["BoltzTraP2 interpolated the bands from 521 k-points that symmetry leaves distinct, and misses further points near the edges by about 1 meV.", "Each mass is that of one parabolic band with as many holes and the same conductivity or Seebeck coefficient.", "The values without an axis are for grains of all orientations side by side.", "While one sign of carrier conducts, the coefficient depends on how the relaxation time changes with energy, and not on its length. The second set of values has scattering in proportion to the density of states, which in doped crystals missed measurements by more, nearly always falling short, and sometimes had the wrong sign.", "Doping only moves the Fermi level in the static crystal's bands, which is crude at 10²¹ per cm³. Phonon drag and polarons are left out, and whether the crystal can be so doped or so heated isn't calculated.", "The remaining notes are on the crystal's structure and ground state.", "Pr is calculated as trivalent, with its 4f electrons held in the core, so their moment and levels are left out. Its PAW file is pslibrary's, regenerated with an added f projector that was set by agreement with VASP.", "The gap in r²SCAN is usually too narrow, but the 4f levels that are left out, above all Pr's and Tb's, can really lie inside a wide gap, and make the real one narrower still."], "caution": "Some of these results are doubtful; see the notes after them.", "structure": {"cell": {"a": 6.474, "c": 6.234}, "sites": [["Pr", "3a", 0, 0, 0], ["Al", "3b", 0, 0, 0.5], ["H", "18h", 0.1186, 0.8814, 0.6747]], "relaxed_in": "r²SCAN", "starting_structure": "a calculated one from the Materials Project"}, "values": {"net_doping_per_cm3": [1e+18, 1e+19, 1e+20, 1e+21], "seebeck_coefficient_microvolt_per_K": {"300 K": [591, 394, 204, 82], "600 K": [698, 501, 307, 146], "900 K": [766, 568, 372, 192]}, "seebeck_coefficient_with_scattering_by_density_of_states_microvolt_per_K": {"300 K": [543, 347, 162, 26], "600 K": [630, 432, 238, 77], "900 K": [687, 489, 293, 121]}, "seebeck_coefficient_by_axis_microvolt_per_K": {"a": {"300 K": [591, 394, 204, 74], "600 K": [691, 493, 298, 135], "900 K": [754, 556, 360, 180]}, "c": {"300 K": [591, 393, 204, 99], "600 K": [714, 517, 324, 167], "900 K": [788, 590, 394, 211]}}, "conductivity_over_relaxation_time_1e18_per_ohm_m_s": {"300 K": [0.036, 0.36, 3.6, 35], "600 K": [0.035, 0.35, 3.5, 35], "900 K": [0.034, 0.34, 3.4, 34]}, "conductivity_over_relaxation_time_by_axis_1e18_per_ohm_m_s": {"a": {"300 K": [0.037, 0.37, 3.7, 35], "600 K": [0.035, 0.35, 3.5, 33], "900 K": [0.033, 0.33, 3.3, 31]}, "c": {"300 K": [0.033, 0.33, 3.3, 35], "600 K": [0.035, 0.35, 3.5, 38], "900 K": [0.037, 0.37, 3.7, 40]}}, "fermi_level_below_the_valence_band_top_eV": {"300 K": [-0.11, -0.05, 0.02, 0.16], "600 K": [-0.28, -0.16, -0.04, 0.13], "900 K": [-0.48, -0.3, -0.12, 0.1]}, "conductivity_mass_in_electron_masses": {"300 K": [0.79, 0.79, 0.79, 0.81], "600 K": [0.8, 0.8, 0.8, 0.81], "900 K": [0.82, 0.82, 0.82, 0.83]}, "seebeck_mass_in_electron_masses": {"300 K": [2.1, 2.1, 2.1, 2.9], "600 K": [2.4, 2.5, 2.5, 2.9], "900 K": [2.8, 2.8, 2.8, 3.0]}, "highest_power_factor_over_relaxation_time_1e10_W_per_m_K2_s": {"300 K": 23, "600 K": 75, "900 K": 130}, "doping_at_that_power_factor_per_cm3": {"300 K": 1e+21, "600 K": 1e+21, "900 K": 1e+21}, "seebeck_coefficient_at_that_power_factor_microvolt_per_K": {"300 K": 82, "600 K": 146, "900 K": 192}, "with_a_coefficient_of_at_least_100_microvolt_per_K": {"highest_power_factor_over_relaxation_time_1e10_W_per_m_K2_s": {"300 K": 18}, "doping_at_that_power_factor_per_cm3": {"300 K": 5e+20}, "seebeck_coefficient_at_that_power_factor_microvolt_per_K": {"300 K": 101}}, "gap_of_these_bands_eV": 2.98}, "ground_state": {"method": "r²SCAN", "program": "our DFT code", "energy_above_hull_meV_per_atom": 0, "magnetic_order_without_4f_moments": "none"}, "notes_on_the_results": {"notes": ["The bands are r²SCAN's, corrected by a fit to HSE06's own levels at 62 k-points. Near the edges the fit misses a point that is left out of it by about 1 meV, on average.", "The bands have a gap of 2.98 eV, against a gap of 2.50 eV in r²SCAN. The 4f electrons of Pr are held in the core. That leaves out their moments, which would scatter the carriers, and their levels, which may lie in the gap and trap them.", "Within 0.3 eV of their top, the valence bands have maxima at the zone-boundary point k = (0.5, 0, 0.5) (3 valleys), at the zone-boundary point k = (0.5, 0, 0.5) (3 valleys, 0.17 eV lower) and at a point near k = (0, 0, 0.54) (2 valleys, 0.24 eV lower). Here k is in the reciprocal axes of the conventional cell. Valleys with a barrier of under 15 meV between them count as one.", "These bands leave out spin–orbit coupling, which our DFT code can't give with the PAW files that we made to hold 4f in the core. It would change the coefficient wherever it splits or moves a band's edge. In VASP's r²SCAN, the bands have a gap of 2.50 eV with it, and a gap of 2.52 eV without.", "The highest power factor is sought among the dopings of 10¹⁷ to 10²¹ per cm³ that give the coefficient the carriers' own sign, and leave the Fermi level within 0.5 eV of the gap. At 300, 600 and 900 K it is still rising at one of those limits. At 300 K its coefficient is under 100 μV/K in size, so the carriers' own conduction of heat would leave a poor thermoelectric."]}, "run_times": {"this_property": ["Our DFT code, r²SCAN single point with band energies, 5 runs (8 atoms, 128 k-points): from 6 s (bands at 14 k-points) to 12 s (bands at 229 k-points) on 4 vCPUs, summing to 39 s.", "Gaussian-process model of a hybrid's correction to the bands, 3 runs: 1 to 2 s each on 4 vCPUs (Intel Xeon), summing to 5 s.", "Our DFT code, HSE06 single point with band energies, 2 runs (8 atoms, 80 k-points, light settings): 67 s (bands at 20 k-points) and 79 s (bands at 28 k-points) on 16 vCPUs (AMD EPYC).", "BoltzTraP2, band interpolation and Boltzmann transport (8 atoms, 4 bands, 521 irreducible k-points): 7 s on 4 vCPUs (Intel Xeon).", "BoltzTraP2, band interpolation and search for valleys (8 atoms, 4 bands, 521 irreducible k-points): 4 s on 4 vCPUs (Intel Xeon).", "Together these used 43 vCPU-minutes."]}}